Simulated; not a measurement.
{"formula": "Bi2NiO6", "space_group": "Pnnm", "property": "effective masses", "method": {"name": "r²SCAN+U without spin–orbit coupling or phonons, as the bare bands' conductivity masses, averaged over each edge's carriers at 300 K", "program": "The DFT code and BoltzTraP2 26.3.1"}, "notes": ["A carrier's mass is the harmonic mean over directions.", "The distance to the next band is the least at one k-point, among the states within 0.1 eV of the edge.", "Spin–orbit coupling on its heavy atoms can change the masses markedly.", "The moments are held in their order, which a real crystal may have lost at 300 K. Another order, even of nearly the same energy, can halve or double a heavy mass.", "These masses can depend strongly on the U, and with the same U two codes differed by a quarter in one of our tests. Real carriers in such a crystal may hop as small polarons, which are left out.", "The remaining notes are on the crystal's structure and ground state.", "The ground state's band edges weren't searched for again with spin–orbit coupling, so its gap with that may be too wide. The ground state's two gaps alone don't show whether spin–orbit coupling has inverted the bands.", "In our tests on oxides of divalent Mn or Ni, the gap in r²SCAN with a U was mostly too narrow, by up to 1.8 eV.", "r²SCAN+U can choose the wrong magnetic order, or give one to a crystal that really has none."], "caution": "Some of these results are doubtful; see the notes after them.", "values": {"electron_mass_mₑ": 1.3, "electron_masses_by_direction_mₑ": {"along b": 1.1, "along c": 1.4, "along a": 1.5}, "electron_density_of_states_mass_mₑ": 1.6, "effective_density_of_conduction_states_at_300_K_per_cm3": 5.2e+19, "distance_to_the_next_conduction_band_of_its_spin_eV": 0.55, "hole_mass_mₑ": 4.2, "hole_masses_by_direction_mₑ": {"along b": 2.8, "along c": 3.0, "along a": 36}, "hole_density_of_states_mass_mₑ": 8.0, "effective_density_of_valence_states_at_300_K_per_cm3": 5.7e+20, "distance_to_the_next_valence_band_of_its_spin_eV": 0.0}, "structure": {"cell": {"a": 4.891, "b": 5.418, "c": 8.949}, "sites": [["Bi", "4e", 0, 0, 0.1867], ["Ni", "2c", 0, 0.5, 0], ["O", "4g", 0.1969, 0.1779, 0], ["O", "8h", 0.2313, 0.6646, 0.1632]], "relaxed_in": "r²SCAN+U (U = 2.4 eV on Ni)", "starting_structure": "a calculated one from the Alexandria database"}, "ground_state": {"method": "r²SCAN+U", "program": "dft", "energy_above_hull_meV_per_atom": 45, "magnetic_order": "antiferromagnetic"}, "notes_on_the_results": {"notes": ["Two bands of one spin meet at the valence top.", "The gap of these bands, 0.23 eV, is well under HSE06's, 0.62, but HSE06 can overstate the gaps of such compounds, so either may be the nearer.", "The real crystal may be a metal, without these band edges.", "The magnetic cell is twice as large as the crystal's primitive cell. That folds the bands, so the next band can be the same one, brought from another wavevector.", "The remaining notes are on the crystal's structure and ground state.", "Another structure of this formula, one from the Materials Project in space group P4_2/mnm, lies 32 meV per atom below the crystal."], "on_the_method": {"known_error": "We have no test on magnets or on bands as narrow as its holes', whose masses depend strongly on the functional and the U, and whose real carriers often hop as small polarons."}}, "run_times": {"this_property": ["r²SCAN+U single point with band energies, 9 runs (36 atoms, 192 k-points, spin-polarised): from 76 s (bands at 1 k-point) to 11 min (bands at 160 k-points) on 16 vCPUs, summing to 59 min.", "BoltzTraP2, band interpolation and Boltzmann transport (36 atoms, 12 bands, 435 irreducible k-points): 13 s on 4 vCPUs (AMD EPYC).", "Together these used 16 vCPU-hours."]}}